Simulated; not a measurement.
{"formula": "LaSeF", "space_group": "P6_3/mmc", "property": "point defect", "of": {"defect": "La vacancy"}, "method": {"name": "r²SCAN supercell at one k-point, searched from several starting structures in PBEsol, corrected for its size, and set against HSE06's band edges", "program": "VASP 6.6.1, with our DFT code for the band edges and the permittivity, and pydefect 0.10.1 for the correction", "known_error": "This sort of defect wasn't checked systematically, but donors' levels deeper than 0.1 eV were 0.4 eV from measured ones on average, and anion vacancies' 0.6 eV; formation energies were 0.5 eV off for Schottky and Frenkel pairs, nearly all in halides, and a like calculation of neutral oxygen vacancies was 0.8 eV off."}, "notes": ["Charges from +3 to −3 were calculated, in a supercell of 48 atoms whose images lie 11.0 Å apart. There, at one mean-value k-point, away from Γ, VASP relaxed 44 defect structures with PBEsol, and then, with r²SCAN, the best at each charge that the defect held. A relaxation stops, often at its first step in the second functional, once it is predicted to gain under 4 meV more in the first or 8 meV in the second, and that gain is counted. One that runs out of steps may have up to 50 meV left. The size correction (after Kumagai and Oba) uses a static permittivity of 18 to 21 by axis.", "The remaining notes are on the crystal's structure and ground state.", "The gap in r²SCAN is typically 20 to 30% too narrow, by our tests."], "caution": "The crystal's structure or ground state is in some doubt; see the notes after the results.", "structure": {"cell": {"a": 4.223, "c": 8.247}, "sites": [["La", "2c", "1/3", "2/3", 0.25], ["Se", "2a", 0, 0, 0], ["F", "2d", "1/3", "2/3", 0.75]], "relaxed_in": "r²SCAN", "starting_structure": "a calculated one from the Materials Project"}, "values": {"host_band_gap_eV": 2.63, "stable_charges": [2, 1, -3], "transition_levels": [{"charges": "+2/+1", "above_valence_band_eV": 0.1, "below_conduction_band_eV": 2.53}, {"charges": "+1/-3", "above_valence_band_eV": 0.98, "below_conduction_band_eV": 1.65}], "formation_energy_with_fermi_level_at_valence_band_top_eV": {"+3": 3.39, "+2": 2.74, "+1": 2.84, "0": 4.46, "-1": 5.31, "-3": 6.75}, "formation_energy_with_fermi_level_in_mid_gap_eV": 2.81, "growth_for_these_energies": {"favours_the_defect": "most", "chemical_potentials_from_elements_at_0_K_eV": {"La": -5.75}, "in_equilibrium_with": ["solid La₂SeF₄ (structure by analogy)", "solid LaSe₂ from the Materials Project"]}, "opposite_growth": {"chemical_potentials_from_elements_at_0_K_eV": {"La": -1.57}, "in_equilibrium_with": ["solid La₂SeF₄ (structure by analogy)", "solid LaSe from the Materials Project"], "adds_to_formation_energy_eV": 4.18}, "unpaired_electrons": {"+2": 1, "+1": 0, "-3": 0}}, "ground_state": {"method": "r²SCAN", "program": "our DFT code", "energy_above_hull_meV_per_atom": 0, "magnetic_order": "none"}, "notes_on_the_results": {"notes": ["Aligned by the mean electrostatic potential, HSE06's valence-band top lies 0.30 eV below r²SCAN's, and its conduction-band bottom 0.17 eV above r²SCAN's, whose gap is 2.16 eV with the supercell's settings. Unless it is said below, a deep level stays put while those edges move, so its depth changes by that edge's shift.", "The level (+1/−3) takes more than one electron at once (negative U), and there the charge 0 lies 0.65 eV higher, −1 lies 0.52 eV higher and −2 lies 0.16 eV higher with its hole self-trapped (and its self-interaction taken out).", "At a charge of −3, its 3 nearest F (at first 2.44 Å away) move about 0.15 Å outwards. At a charge of +1, one Se atom nearby moves 2.5 Å, into the empty site, and then has 2 Se at 2.37 Å and 2 F at 2.67 to 2.75 Å. At a charge of +2, with one unpaired electron and 49% of the atoms' spin on one Se, one Se atom nearby moves 2.8 Å, into the empty site, and then has 2 Se at 2.32 Å and 2 F at 2.69 to 2.73 Å.", "At a charge of −1 it or the atoms near it can rearrange, but the best such structure that was found misses being stable by 0.52 eV where it comes nearest: one Se atom nearby moves 1.0 Å towards the site, and then has 1 Se at 2.41 Å, while one other Se atom moves 0.9 Å towards the site.", "The following capture's numbers are only for information, and aren't settled, since one of its two states is never stable. At a charge of −2 the defect can capture an electron from the conduction-band bottom, which frees 1.81 eV. The atoms then move, by 3.3 amu^½ Å in mass-weighted distance, and give 0.64 eV to phonons, so the emission peaks at 1.16 eV. Of that relaxation, 0.29 eV is the correction for the cell's size, mostly for the ions' polarisation beyond it. The motion and its forces are only those within the cell. By the forces that set off that motion, the phonons' mean energy is 24 meV, and so the Huang–Rhys factor is 27. That makes the band 0.29 eV wide at half its height in the cold, and 0.44 eV at 300 K. The two states' parabolas cross 0.52 eV up, which is the classical barrier to capture without light. Any error in HSE06's gap passes into these energies. This capture is at the level (−2/−3), 0.82 eV above the valence-band top and 1.81 eV below the conduction-band bottom. That isn't among the levels above, since the state at a charge of −2 misses being stable by 0.16 eV where it comes nearest. In that state the hole traps itself. 68% of its orbital is on one Se. The Se's 5 bonds to La, of 3.07 to 3.19 Å, lengthen by between 0.07 and 0.27 Å.", "At a charge of +3 at least one starting structure didn't settle, or rearranged the whole cell, and is left out. At a charge of −1 or above, the vacancy's holes can bond the anions around it in many ways. So further starting structures brought those anions together, or moved one towards the empty site. The most promising new structures, if any, were also relaxed in r²SCAN, and count where it finds them clearly lower. A still lower one isn't ruled out. Much of the conduction-band bottom lies on La, whose 4f levels r²SCAN misplaces, so the defect's levels are less sure than usual. That near the valence-band top, and at so high a charge, (+2/+1) may not lie in the gap at all, given the error of the correction for the cell's size.", "With the Fermi level at the valence-band top, the formation energy is 5.93 eV at a charge of −2. By these runs that charge is never stable.", "F₂ is taken as no richer than at 1000 K and 1 bar, and all else is at 0 K. With the Fermi level less than 0.38 eV below the conduction-band bottom its energy is below zero, so it would form until it had pushed the Fermi level back.", "At a charge of +3, where it isn't stable, the last carriers may be the band's own, which only so small a cell holds near the defect. The size correction reaches 2.1 eV, so the energy at a charge of −3 is less sure. The level (+2/+1) lies inside r²SCAN's own valence band, and would leave the gap if it moved with that edge to HSE06's. At a charge of +1 and +2 it has in effect become Se on La's site beside a vacancy of Se. No barrier to that change was calculated, so a plain vacancy may persist, with other levels. Only the nearest neighbours are listed, so longer bonds may be left out. HSE06 often makes so wide a gap too narrow, by a few tenths of an eV or, in the widest, by over 2 eV, so levels may lie further from one edge or both than is given, and one just inside the true gap may be missed. The edges' error also passes into the formation energies of charged states, and of those with a shallow or localised carrier.", "The remaining notes are on the crystal's structure and ground state.", "Only estimates put some other structures of this formula higher, so one may still be lower. They rest partly on a stored DFT result in our DFT code's r²SCAN+D4, shifted by a fit to the scale of our DFT code's r²SCAN, and partly on structures that a learned potential relaxed, and DFT didn't."]}, "run_times": {"this_property": ["Our DFT code, r²SCAN single point (6 atoms, 108 k-points): 6 s on 4 vCPUs (AMD EPYC).", "Our DFT code, HSE06 single point (6 atoms, 108 k-points): 20 s on 16 vCPUs (AMD EPYC).", "Our DFT code, r²SCAN single point with band energies (6 atoms, 196 k-points, bands at 4 k-points): 6 s on 4 vCPUs (AMD EPYC).", "Our DFT code, r²SCAN DFPT Γ-point phonons, permittivity and Born charges with their ground state (6 atoms, 196 k-points, further k-points of its own for the field's response): 24 s on 16 vCPUs (AMD EPYC).", "pydefect, finite-size charge corrections, 56 runs: 1 to 3 s each on 4 vCPUs, summing to 1.9 min.", "Its runs, timed or not, include those on the perfect crystal, and any on an element, but not those behind its hull of competing phases."]}}